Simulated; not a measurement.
{"formula": "NiGa2O4", "space_group": "Imma", "property": "dielectric response", "method": {"name": "r²SCAN+U (U = 2.4 eV on Ni) finite displacements for the vibrations and the Born charges, by forces and Berry phases, and HSE06 perturbation theory for the electronic permittivity, at 0 K, in its magnetic order", "program": "dft", "known_error": "In our tests of this method on magnetic insulators in which HSE06 gave a value, most of them with a U, the electronic permittivity was typically 5% from the measured one (12 crystals, whose mean errors reached 10%), and the static one typically 7% (15, many measured at room temperature, whose mean errors reached 21%)."}, "notes": ["Perturbation theory here doesn't take r²SCAN with spin, so the electronic permittivity is HSE06's, on the same structure.", "The indices and the reflectance, at normal incidence, hold well below the gap and above the vibrations, and the polarisability is by Clausius and Mossotti's relation. A single permittivity is a mean over directions, and the single index and the reflectance follow from the mean electronic permittivity. The principal indices are listed lowest first, and the birefringence is their spread.", "Tensors have x along a and y in the plane of a and b, and a Born tensor is that of the atom at its site's listed position, with a row for each direction of the field. An element's sites are numbered in the structure's order.", "The listed frequencies are harmonic, at Γ and transverse, with each degenerate set given once. Stability away from Γ wasn't calculated.", "The remaining notes are on the crystal's structure and ground state.", "In our tests on oxides of divalent Mn or Ni, the gap in r²SCAN with a U was mostly too narrow, by up to 1.8 eV.", "r²SCAN+U can choose the wrong magnetic order, or give one to a crystal that really has none."], "caution": "The crystal's structure or ground state is in some doubt; see the notes after the results.", "structure": {"cell": {"a": 5.79, "b": 5.909, "c": 8.256}, "sites": [["Ni", "4c", 0.25, 0.25, 0.25], ["Ga", "4a", 0, 0, 0], ["Ga", "4e", 0, 0.25, 0.6328], ["O", "8h", 0, 0.0066, 0.2369], ["O", "8i", 0.2352, 0.25, 0.0005]], "relaxed_in": "r²SCAN+U (U = 2.4 eV on Ni)", "starting_structure": "a calculated one from the Materials Project"}, "values": {"static_permittivity": 9.9, "electronic_permittivity": 3.9, "ionic_permittivity": 6.0, "refractive_index": 1.97, "principal_refractive_indices": [1.966, 1.973, 1.982], "birefringence": 0.016, "reflectance_below_the_gap": 0.107, "electronic_polarisability_Å3_per_formula_unit": 8.28, "static_permittivity_tensor": [[10.5, 0, 0], [0, 10.0, 0], [0, 0, 9.13]], "electronic_permittivity_tensor": [[3.86, 0, 0], [0, 3.93, 0], [0, 0, 3.89]], "born_charges_e": [{"site": "Ni", "mean": 1.94, "tensor": [[1.96, 0, 0.14], [0, 1.99, 0], [0.15, 0, 1.86]]}, {"site": "Ga1", "mean": 3.24, "tensor": [[3.07, 0, 0], [0, 3.38, 0.06], [0, 0.05, 3.27]]}, {"site": "Ga2", "mean": 3.05, "tensor": [[3.1, 0, 0], [0, 2.99, 0], [0, 0, 3.05]]}, {"site": "O1", "mean": -2.0, "tensor": [[-1.71, 0, 0], [0, -2.25, 0.33], [0, 0.29, -2.06]]}, {"site": "O2", "mean": -2.11, "tensor": [[-2.36, 0, 0.34], [0, -1.93, 0], [0.37, 0, -2.03]]}], "infrared_active_frequencies_cm-1": [155, 160, 183, 191, 192, 234, 339, 343, 344, 371, 390, 393, 409, 430, 462, 536, 557, 591, 621, 705], "permittivity_that_each_adds": [0.15, 0.23, 0.01, 0.31, 0.14, 0.03, 0.06, 0.25, 0.02, 0.01, 1.31, 1.2, 1.2, 0.09, 0.1, 0.0, 0.33, 0.33, 0.23, 0.01], "other_optical_frequencies_cm-1": [147, 205, 210, 211, 230, 336, 346, 350, 351, 364, 420, 470, 501, 508, 520, 582, 606, 636, 727], "highest_polar_longitudinal_frequency_cm-1": 728}, "ground_state": {"method": "r²SCAN+U", "program": "dft", "energy_above_hull_meV_per_atom": 6, "magnetic_order": "antiferromagnetic"}, "notes_on_the_results": {"notes": ["Of the 6.00 that the ions add to the mean permittivity, 1.31 comes from the vibration at 390 cm⁻¹ (kinetic energy 68% O and 31% Ga), 1.20 from that at 409 cm⁻¹ (72% O, 17% Ni and 11% Ga) and 1.20 from that at 393 cm⁻¹ (68% O and 27% Ni). The lowest vibration that adds 0.1 or more is at 155 cm⁻¹ (68% Ga and 23% Ni), and adds 0.15. The polar vibrations' mean frequency, weighted by what each adds and taken over inverse squares, is 321 cm⁻¹.", "The lowest optical vibration's kinetic energy is 75% Ga and 20% Ni, and the highest one's 100% O.", "The structure's symmetry forbids piezoelectricity.", "For comparison, the crystal was relaxed again and calculated wholly in PBEsol, with a U of 6.2 eV on Ni. Its volume there is 0.4% larger. That gives a mean electronic permittivity of 4.48 and a static one of 10.7, with the lowest vibration at 141 cm⁻¹. That relaxation, and any run in PBEsol with phonons or Berry phases, count in this record's times, but not in its values.", "The remaining notes are on the crystal's structure and ground state.", "The crystal lies 6 meV per atom above another structure of this formula, one from OQMD in space group P4_122."]}, "run_times": {"this_property": ["r²SCAN+U finite-difference Γ-point phonons with their ground state (28 atoms, 72 k-points, spin-polarised): 26 min on 16 vCPUs (AMD EPYC).", "r²SCAN+U single point with Berry-phase polarisation, 16 runs (28 atoms, 100 k-points, spin-polarised): 1.7 to 4.4 min each on 16 vCPUs (AMD EPYC), summing to 47 min.", "HSE06 single point (28 atoms, 3×3×3 k-mesh, spin-polarised): 37 s on 16 vCPUs (AMD EPYC).", "HSE06 DFPT permittivity and Born charges with their ground state (28 atoms, 3×3×3 k-mesh, 144-point k-mesh for the field's response in a reduced basis, 2×2×2 k-mesh for the exact exchange in that response, spin-polarised): 1.9 h on 32 vCPUs (AMD EPYC).", "PBEsol+U single point (28 atoms, 36 k-points, spin-polarised): 13 s on 4 vCPUs (AMD EPYC).", "PBEsol+U single point (28 atoms, 150 k-points, spin-polarised): 11 s on 16 vCPUs (AMD EPYC).", "PBEsol+U relaxation (28 atoms, 36 k-points, spin-polarised, 5 steps): 16 s on 16 vCPUs (AMD EPYC).", "PBEsol+U single point with band energies, 2 runs (28 atoms, 150 k-points, spin-polarised): 16 s (bands at 4 k-points) and 23 s (bands at 72 k-points) on 16 vCPUs (AMD EPYC).", "PBEsol+U DFPT Γ-point phonons, permittivity and Born charges with their ground state (28 atoms, 72 k-points, 288-point k-mesh for the field's response in a reduced basis, spin-polarised): 52 min on 16 vCPUs (AMD EPYC).", "Together these used 95 vCPU-hours."]}}